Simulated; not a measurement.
{"formula": "TeS2", "space_group": "C2", "property": "Seebeck coefficient against doping and temperature", "of": {"carriers": "holes"}, "method": {"name": "Boltzmann equation at a constant relaxation time, on HSE06's bands with spin–orbit coupling, as our own script fitted them to its levels and r²SCAN's", "program": "The DFT code and BoltzTraP2 26.3.1", "known_error": "In our only tests with gaps over 1 eV in r²SCAN, on three oxides and TiCoSb, whose gaps reach 2.2 eV, it fell short of all 14 measured coefficients, typically by a third."}, "notes": ["BoltzTraP2 interpolated the bands from 668 k-points that symmetry leaves distinct, and misses further points near the edges by about 2 meV.", "Each mass is that of one parabolic band with as many holes and the same conductivity or Seebeck coefficient.", "The values without an axis are for grains of all orientations side by side. In so low a symmetry the axes are the conductivity's principal ones, which are found anew at each doping and temperature.", "While one sign of carrier conducts, the coefficient depends on how the relaxation time changes with energy, and not on its length. The second set of values has scattering in proportion to the density of states, which in doped crystals missed measurements by more, nearly always falling short, and sometimes had the wrong sign.", "The highest power factor is sought among the dopings of 10¹⁷ to 10²¹ per cm³ that give the coefficient the carriers' own sign, and leave the Fermi level within 0.5 eV of the gap.", "Doping only moves the Fermi level in the static crystal's bands, which is crude at 10²¹ per cm³. Phonon drag and polarons are left out, and whether the crystal can be so doped or so heated isn't calculated.", "The remaining notes are on the crystal's structure and ground state.", "The gap in r²SCAN+rVV10 is typically 20 to 30% too narrow, by our tests."], "caution": "Some of these results are doubtful; see the notes after them.", "structure": {"cell": {"a": 7.885, "b": 4.171, "c": 4.919, "beta": 89.94}, "sites": [["Te", "2a", 0, 0, 0], ["S", "4c", 0.097, 0.6262, 0.6438]], "relaxed_in": "r²SCAN+rVV10", "starting_structure": "a guess, made by putting other elements into another crystal's structure, and relaxing or resizing it with learned potentials"}, "values": {"net_doping_per_cm3": [1e+18, 1e+19, 1e+20, 1e+21], "seebeck_coefficient_microvolt_per_K": {"300 K": [536, 340, 160, 40], "600 K": [627, 429, 236, 81], "900 K": [680, 482, 287, 118]}, "seebeck_coefficient_with_scattering_by_density_of_states_microvolt_per_K": {"300 K": [469, 276, 117, 14], "600 K": [571, 374, 186, 33], "900 K": [622, 424, 230, 56]}, "seebeck_coefficient_by_axis_microvolt_per_K": {"best conducting": {"300 K": [535, 339, 158, 40], "600 K": [625, 427, 234, 80], "900 K": [678, 480, 285, 116]}, "second": {"300 K": [538, 342, 162, 42], "600 K": [630, 432, 240, 80], "900 K": [681, 483, 287, 112]}, "third": {"300 K": [538, 342, 160, 37], "600 K": [627, 429, 236, 88], "900 K": [687, 489, 295, 136]}}, "conductivity_over_relaxation_time_1e18_per_ohm_m_s": {"300 K": [0.059, 0.59, 5.7, 47], "600 K": [0.055, 0.54, 5.3, 44], "900 K": [0.049, 0.49, 4.8, 41]}, "conductivity_over_relaxation_time_by_axis_1e18_per_ohm_m_s": {"best conducting": {"300 K": [0.097, 0.97, 9.5, 75], "600 K": [0.089, 0.89, 8.7, 71], "900 K": [0.08, 0.8, 7.8, 65]}, "second": {"300 K": [0.053, 0.53, 5.2, 46], "600 K": [0.051, 0.51, 5.0, 43], "900 K": [0.046, 0.46, 4.6, 39]}, "third": {"300 K": [0.025, 0.25, 2.5, 20], "600 K": [0.024, 0.24, 2.3, 19], "900 K": [0.022, 0.22, 2.1, 19]}}, "undoped_seebeck_coefficient_microvolt_per_K": {"900 K": 315}, "undoped_seebeck_coefficient_with_scattering_by_density_of_states_microvolt_per_K": {"900 K": 269}, "undoped_seebeck_coefficient_by_axis_microvolt_per_K": {"best conducting": {"900 K": 610}, "second": {"900 K": -30}, "third": {"900 K": 374}}, "undoped_conductivity_over_relaxation_time_1e18_per_ohm_m_s": {"900 K": 0.00018}, "undoped_conductivity_over_relaxation_time_by_axis_1e18_per_ohm_m_s": {"best conducting": {"900 K": 0.00024}, "second": {"900 K": 0.00022}, "third": {"900 K": 7.5e-05}}, "undoped_carriers_of_each_sign_per_cm3": {"900 K": 2300000000000000.0}, "fermi_level_below_the_valence_band_top_eV": {"300 K": [-0.09, -0.03, 0.05, 0.24], "600 K": [-0.25, -0.13, 0.01, 0.22], "900 K": [-0.42, -0.24, -0.06, 0.2]}, "conductivity_mass_in_electron_masses": {"300 K": [0.48, 0.48, 0.49, 0.6], "600 K": [0.52, 0.52, 0.53, 0.63], "900 K": [0.57, 0.57, 0.58, 0.69]}, "seebeck_mass_in_electron_masses": {"300 K": [1.4, 1.4, 1.4, 1.4], "600 K": [1.4, 1.4, 1.4, 1.4], "900 K": [1.4, 1.4, 1.4, 1.5]}, "highest_power_factor_over_relaxation_time_1e10_W_per_m_K2_s": {"300 K": 15, "600 K": 36, "900 K": 59}, "doping_at_that_power_factor_per_cm3": {"300 K": 1e+20, "600 K": 3e+20, "900 K": 6e+20}, "seebeck_coefficient_at_that_power_factor_microvolt_per_K": {"300 K": 144, "600 K": 151, "900 K": 151}, "gap_of_these_bands_eV": 1.77}, "ground_state": {"method": "r²SCAN+rVV10", "program": "dft", "energy_above_hull_meV_per_atom": 52, "magnetic_order": "none"}, "notes_on_the_results": {"notes": ["The bands are r²SCAN's, corrected by a fit to HSE06's own levels at 78 k-points. Near the edges the fit misses a point that is left out of it by about 5 meV, on average.", "The bands have a gap of 1.77 eV, against a gap of 1.26 eV in r²SCAN with spin–orbit coupling.", "Within 0.3 eV of their top, the valence bands have maxima at a point near k = (0.63, 0.42, 0.44) (4 valleys, in one spin–orbit branch) and at the zone-boundary point k = (0.5, 0.5, 0.5) (2 valleys, in one spin–orbit branch, 0.04 eV lower). Here k is in the reciprocal axes of the conventional cell. Valleys with a barrier of under 15 meV between them count as one. Where the coupling parts the spins, a valley that is named for a point may lie beside it.", "The undoped values hang on the gap, and the coefficient above all on the assumption that electrons and holes have the same relaxation time. At 900 K they hold only for a perfect crystal, since a real one's defects can outnumber so few carriers. At 900 K the coefficient can be tens of μV/K off, since the sums count no state over 18 kT from the Fermi level. At 300 and 600 K the gap is too wide for the sums to give them."]}, "run_times": {"this_property": ["r²SCAN single point, 2 runs (3 atoms): 6 s (120 k-points) and 9 s (486 k-points) on 4 vCPUs (AMD EPYC).", "r²SCAN single point with band energies, 3 runs (3 atoms, 120 k-points): from 5 s (bands at 35 k-points) to 10 s (bands at 207 k-points) on 4 vCPUs (AMD EPYC), summing to 21 s.", "r²SCAN+SOC single point with band energies, 3 runs (3 atoms, 120 k-points): from 9 s (bands at 140 k-points) to 16 s (bands at 301 k-points) on 16 vCPUs (AMD EPYC), summing to 36 s.", "r²SCAN+SOC single point with band energies, 3 runs (3 atoms, 120 k-points): from 11 s (bands at 7 k-points) to 12 s (bands at 30 k-points) on 4 vCPUs (AMD EPYC), summing to 34 s.", "Gaussian-process model of a hybrid's correction to the bands, 3 runs: 2 s each on 4 vCPUs (AMD EPYC), summing to 6 s.", "HSE06+SOC single point with band energies, 2 runs (3 atoms, 90 k-points, light settings): 26 s (bands at 20 k-points) and 28 s (bands at 28 k-points) on 16 vCPUs (AMD EPYC).", "BoltzTraP2, band interpolation and Boltzmann transport (3 atoms, 10 bands, 668 irreducible k-points): 19 s on 4 vCPUs (AMD EPYC).", "BoltzTraP2, band interpolation and search for valleys (3 atoms, 10 bands, 668 irreducible k-points): 11 s on 4 vCPUs (AMD EPYC).", "Together these used 31 vCPU-minutes."]}}